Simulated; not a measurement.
{"formula": "Rb2InP", "space_group": "Amm2", "property": "spin–orbit splittings at the band edges", "method": {"name": "r²SCAN with spin–orbit coupling", "program": "dft", "known_error": "In our tests on 11 semiconductors with no atom heavier than tellurium, r²SCAN's split-off energies were typically 5% under the measured ones (in Carrier and Wei, arXiv:cond-mat/0403409), while its gaps are usually too narrow, and its spin splittings have had only one test against measurement (Sakano et al., arXiv:1205.3005)."}, "notes": ["The bands, and so the gap, were made self-consistent with spin–orbit coupling, with no atom moved.", "Coordinates of k are in the reciprocal axes of the conventional cell."], "caution": "Some of these results are doubtful; see the notes after them.", "values": {"r²SCAN_gap_without_the_coupling_eV": 0.38, "r²SCAN_gap_with_the_coupling_eV": 0.38, "valence_top_at": "near k = (0, 0.4, 1)", "conduction_bottom_at": "near k = (0.5, 0.5, 0.33)", "valence_spin_splitting_meV": 7, "conduction_spin_splitting_meV": 15, "conduction_spin_splitting_coefficient_α_eV_Å": 0.1}, "structure": {"cell": {"a": 4.156, "b": 5.397, "c": 13.203}, "sites": [["Rb", "2a", 0, 0, 0], ["Rb", "2b", 0.5, 0, 0.3065], ["In", "2a", 0, 0, 0.6934], ["P", "2b", 0.5, 0, 0.5745]], "relaxed_in": "r²SCAN+rVV10", "starting_structure": "a calculated one from the Alexandria database"}, "ground_state": {"method": "r²SCAN+rVV10", "program": "dft", "energy_above_hull_meV_per_atom": 64, "magnetic_order": "none"}, "notes_on_the_results": {"notes": ["r²SCAN's gap with the coupling, 0.38 eV, is well under HSE06's with spin–orbit coupling, 0.69, which can make the spin splittings many times too large.", "Without the coupling, neither edge is a threefold level that lies clear of the other bands, so no split-off energy is given.", "Spins at the valence edge: the band's two branches lie 7.2 meV apart. The edge is a valley away from the k-points at which time reversal makes them meet, so it has no linear coefficient. Of such points the band comes nearest to the edge at the zone-boundary point k = (0, 0, 1), 203 meV lower, near which its branches part by 2αk, with α of 0.05 eV Å along [1 0 0] and next to nothing across it.", "Spins at the conduction edge: the band's two branches lie 15 meV apart. The edge lies 0.079 Å⁻¹ from the zone-boundary point k = (0.5, 0.5, 0.5), where time reversal makes them meet, and 2.7 meV lower than the band there. Near that point they part by 2αk, with a linear coefficient α of 0.10 eV Å along [0 1 −2], 0.08 along [1 0 0], and next to nothing at right angles to both. The spins mix Rashba's pattern with Dresselhaus's. Their component along any one axis makes up at most 62% of their squared length, with each direction of k weighted by its splitting squared. Rashba's pattern makes up 52% of the spins' squared length, with the same weights.", "The remaining notes are on the crystal's structure and ground state.", "In r²SCAN+rVV10, a gap as narrow as this crystal's is often half the real one, or less."]}, "run_times": {"this_property": ["r²SCAN single point, 2 runs (4 atoms): 7 s (80 k-points) and 8 s (240 k-points) on 4 vCPUs (Intel Xeon).", "r²SCAN single point with band energies, 2 runs (4 atoms, 168 k-points): 10 s (bands at 20 k-points) and 18 s (bands at 157 k-points) on 4 vCPUs (Intel Xeon).", "r²SCAN+SOC single point with band energies (4 atoms, 120 k-points, with a search for the band edges over many further k-points): 9 s on 16 vCPUs (Intel Xeon).", "Together these used 5.3 vCPU-minutes."]}}